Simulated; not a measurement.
{"formula": "Cd4Se3S", "space_group": "Pmn2_1", "property": "band gap", "method": {"name": "HSE06, without phonons or spin–orbit coupling, but for the values that name the coupling", "program": "dft", "known_error": "In our tests on 150 semiconductors to which it gave 1 to 4 eV, HSE06 missed the measured gap by 0.3 eV on average, and was up to about 1 eV too narrow in ionic ones."}, "notes": ["In our tests on 16 gaps under 4 eV, HSE06 with the coupling was 0.2 eV narrower than measured on average, and it can be 1 eV narrower in an ionic crystal."], "structure": {"cell": {"a": 8.545, "b": 7.399, "c": 6.966}, "sites": [["Cd", "2a", 0, 0.155, 0], ["Cd", "2a", 0, 0.8301, 0.4847], ["Cd", "4b", 0.2437, 0.6706, 0.0008], ["Se", "2a", 0, 0.1633, 0.6203], ["Se", "4b", 0.2491, 0.3324, 0.121], ["S", "2a", 0, 0.8315, 0.1202]], "relaxed_in": "r²SCAN+rVV10", "starting_structure": "a calculated one from the Alexandria database"}, "values": {"band_gap_eV": 1.72, "gap_type": "direct", "valence_top_at": "Γ", "conduction_bottom_at": "Γ", "least_direct_gap_eV": 1.72, "band_gap_with_spin_orbit_eV": 1.63}, "ground_state": {"method": "r²SCAN+rVV10", "program": "dft", "energy_above_hull_meV_per_atom": 2, "band_gap_eV": 1.2, "magnetic_order": "none"}, "notes_on_the_results": {"notes": ["The gap with spin–orbit coupling is HSE06's, less the 0.09 eV that the coupling takes from the gap in r²SCAN on this structure."]}, "run_times": {"this_property": ["HSE06 single point (16 atoms, 36 k-points): 3.5 min on 16 vCPUs (AMD EPYC).", "r²SCAN single point, 2 runs (16 atoms): 21 s (24 k-points) and 51 s (96 k-points) on 4 vCPUs (AMD EPYC).", "r²SCAN single point with band energies (16 atoms, 24 k-points, bands at 54 k-points): 26 s on 16 vCPUs (AMD EPYC).", "r²SCAN single point with band energies (16 atoms, 24 k-points, bands at 4 k-points): 30 s on 4 vCPUs (AMD EPYC).", "r²SCAN+SOC single point with band energies (16 atoms, 24 k-points, with a search for the band edges over many further k-points): 20 min on 16 vCPUs (AMD EPYC).", "Together these used 6.4 vCPU-hours.", "Of these, the runs added for a study of the band edges with spin–orbit coupling (methods run: r²SCAN, r²SCAN+SOC) used 5.5 vCPU-hours.", "A calculation may also rest on runs that weren't added for it."]}}